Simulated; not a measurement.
{"formula": "LaAlO3", "space_group": "Pm-3m", "property": "elastic stiffness", "method": {"name": "r²SCAN, from the stresses under strains of about 1% with the atoms relaxed, at 0 K", "program": "dft", "known_error": "In our tests of r²SCAN on semiconductors and insulators without moments, the bulk modulus was typically 6% from the measured one (167 crystals), and the shear modulus 4%, mostly too high (57)."}, "notes": ["The constants are the independent ones, in Voigt's notation.", "The first three moduli are a polycrystal's, as Hill's means of Reuss's and Voigt's bounds, and they give the sound speeds and the Debye temperature. The hydrostatic bulk modulus is a single crystal's, in the limit of zero pressure. The minimum conductivity is Cahill's estimate of what vibrations alone would carry in the same solid fully disordered, at high temperature, and isn't the crystal's.", "An elastically stable crystal can still have unstable vibrations.", "The remaining notes are on the crystal's structure and ground state.", "A measured crystal that otherwise matches it is reported with a distortion to a lower symmetry, which the calculated one lacks.", "The gap in r²SCAN is typically 20 to 30% too narrow, by our tests."], "structure": {"cell": {"a": 3.787}, "sites": [["La", "1a", 0, 0, 0], ["Al", "1b", 0.5, 0.5, 0.5], ["O", "3c", 0, 0.5, 0.5]], "relaxed_in": "r²SCAN", "starting_structure": "a calculated one from the Materials Project"}, "values": {"bulk_modulus_GPa": 212, "shear_modulus_GPa": 144, "young_modulus_GPa": 352, "poisson_ratio": 0.22, "elastically_stable": true, "elastic_constants_GPa": {"C11": 362, "C12": 137, "C44": 170}, "density_g_per_cm3": 6.54, "hydrostatic_bulk_modulus_GPa": 212, "bulk_modulus_bounds_GPa": [212, 212], "shear_modulus_bounds_GPa": [141, 147], "universal_anisotropy_index": 0.2, "bulk_over_shear_modulus": 1.48, "young_moduli_along_x_y_z_GPa": [287, 287, 287], "linear_compressibilities_along_x_y_z_per_TPa": [1.57, 1.57, 1.57], "longitudinal_sound_speed_km_per_s": 7.86, "transverse_sound_speed_km_per_s": 4.69, "mean_sound_speed_km_per_s": 5.19, "debye_temperature_K": 698, "minimum_lattice_thermal_conductivity_W_per_m_K": 2.0}, "measured": ["The measured bulk modulus is 190 GPa, for the crystal whose published structure has space group R-3c (quoted by Tsujimoto et al., Scientific Reports, 2016).", "Crystals usually soften as they warm, so a modulus that is measured at room temperature tends to lie below the true one at 0 K.", "Measured on LaAlO3 (R-3c): bulk modulus 195.8 GPa (average of Carpenter et al.'s measured elastic constants).", "Measured on LaAlO3 (perovskite, R-3c): density 6.532 g/cm³ (from unit-cell volume).", "Measured on LaAlO3 (pseudocubic perovskite, R-3c): density 6.51 g/cm³ (single crystal, 298 K)."], "ground_state": {"method": "r²SCAN", "program": "dft", "energy_above_hull_meV_per_atom": 0, "magnetic_order": "none"}, "run_times": {"this_property": ["r²SCAN relaxation in a fixed cell for the elastic constants, 2 runs (5 atoms, 500 k-points, 1 step): 5 to 6 s each on 4 vCPUs (AMD EPYC)."]}}